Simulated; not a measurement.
{"formula": "Cs4AcO4", "space_group": "C2/m", "property": "Bader charges", "method": {"name": "r²SCAN+rVV10, with Bader's analysis of the density", "program": "our DFT code", "known_error": "In our tests on over 100 crystals, our DFT code's and VASP's mean charges of an element differed by 0.01 e in the median, and by about 0.3 e at most, in perchlorates, where our DFT code's match a calculation with all the electrons."}, "notes": ["Sites are numbered by element in the order of the structure's list, and are given only where an element's atoms differ by 0.05 e or more.", "A Bader charge is not an oxidation state: in a salt it's usually smaller, and in an alloy it also counts how the atoms share the space.", "Our own script averages the atoms' charges, and gives any maximum of the density on a bond between two like atoms of a non-metal or metalloid to those atoms.", "The values leave out spin–orbit coupling.", "The remaining notes are on the crystal's structure and ground state.", "The ground state's two gaps alone don't show whether spin–orbit coupling has inverted the bands.", "Where the moments lie on non-metals, the gap in r²SCAN+rVV10 can be far narrower than a hybrid functional's.", "r²SCAN+rVV10 can choose the wrong magnetic order, or give one to a crystal that really has none."], "structure": {"cell": {"a": 13.896, "b": 3.989, "c": 10.046, "beta": 123.7}, "sites": [["Cs", "4i", 0.1988, 0, 0.8061], ["Cs", "4i", 0.3962, 0, 0.5996], ["Ac", "2a", 0, 0, 0], ["O", "4i", 0.1712, 0, 0.2657], ["O", "4i", 0.4229, 0, 0.0781]], "relaxed_in": "r²SCAN+rVV10", "starting_structure": "a calculated one from the Alexandria database"}, "values": {"mean_charges_e": {"Cs": 0.77, "Ac": 2.2, "O": -1.32}, "charges_of_unlike_sites_e": {"O1": -1.21, "O2": -1.42}, "mean_basin_volumes_Å3": {"Cs": 35.0, "Ac": 22.4, "O": 17.3}}, "ground_state": {"method": "r²SCAN+rVV10", "program": "our DFT code", "energy_above_hull_meV_per_atom": 67, "magnetic_order": "antiferromagnetic"}, "run_times": {"this_property": ["Our DFT code, r²SCAN+rVV10 single point with Bader charges (18 atoms, 200 k-points, spin-polarised): 48 s on 16 vCPUs (Intel Xeon)."]}}